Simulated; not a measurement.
{"formula": "K2AgPuCl8", "space_group": "P2/m", "property": "magnetic ground state among collinear orders", "method": {"name": "r²SCAN+rVV10", "program": "dft", "known_error": "On compounds of Ce, Yb and the actinides in our tests, it told rightly whether a magnet has a net moment or is an antiferromagnet in 29 of 41, and gave moments to 30 of 43 that have no magnetic order."}, "notes": ["The moments are spins alone, and a site's is that within a sphere whose radius is about 0.4 of its atom's shortest bond.", "A label such as Cl1 counts that element's sites, in the structure's order.", "The values with spin–orbit coupling rest on a further run, with no atom moved and the spins started along c. All the others leave it out. A small change in an actinide's spin doesn't show that the coupling matters little.", "A partly filled 5f shell has several states in r²SCAN, and a calculation can end in one that is up to 0.1 eV per atom above the lowest, with another gap and another ranking of the magnetic orders.", "The moments on plutonium are the spins alone, without the orbital moment, which opposes the spin and is usually as large or larger. The real moments on plutonium, and their order, may be quite different, or they may vanish.", "r²SCAN puts the filled 5f levels of plutonium too high and the empty ones too low, so the real gap may be much wider than r²SCAN's, as it was by 1.5 to 2 eV in our tests of three dioxides."], "caution": "Some of these results are doubtful; see the notes after them.", "structure": {"cell": {"a": 6.464, "b": 8.332, "c": 6.687, "beta": 93.26}, "sites": [["K", "2i", 0, 0.2378, 0], ["Ag", "1g", 0.5, 0, 0.5], ["Pu", "1h", 0.5, 0.5, 0.5], ["Cl", "2m", 0.3056, 0, 0.1889], ["Cl", "2n", 0.2891, 0.5, 0.1606], ["Cl", "4o", 0.2685, 0.2658, 0.622]], "relaxed_in": "r²SCAN+rVV10", "starting_structure": "a calculated one from the Alexandria database"}, "values": {"magnetic_order": "ferrimagnetic", "kind_of_order_is_decided_in_this_method": false, "net_moment_μB_per_formula_unit": 3.0, "magnetisation_T": 0.097, "site_moments_μB": {"Ag": -0.38, "Pu": 3.83, "Cl1": -0.13, "Cl3": -0.07}, "with_spin_orbit": {"sizes_of_spin_moments_μB": {"Ag": 0.37, "Pu": 3.65}, "net_spin_moment_μB_per_formula_unit": 2.87}, "without_it_on_the_same_k_points": {"sizes_of_spin_moments_μB": {"Ag": 0.38, "Pu": 3.83}, "net_spin_moment_μB_per_formula_unit": 3.0}, "list_of_orders": [{"order": "spins opposed in all of the Ag–Pu pairs at 4.17 Å, all of the Ag–Ag pairs at 6.46 Å and none at 6.69 Å", "energy_meV_per_magnetic_atom": -0.1}, {"order": "the ground state's order (spins opposed in all of the Ag–Pu pairs at 4.17 Å, none of the Ag–Ag pairs at 6.46 Å and none at 6.69 Å)", "energy_meV_per_magnetic_atom": 0}, {"order": "spins opposed in all of the Ag–Pu pairs at 4.17 Å, none of the Ag–Ag pairs at 6.46 Å and all at 6.69 Å", "energy_meV_per_magnetic_atom": 0.4}]}, "ground_state": {"method": "r²SCAN+rVV10", "program": "dft", "energy_above_hull_meV_per_atom": 85}, "notes_on_the_results": {"notes": ["A run with spin–orbit coupling can settle in several states, so it was started both afresh and from the saved density of a run without the coupling. The start from the density gives the values with the coupling, since it ended 170 meV per Pu atom below the fresh start, which had a gap of 0.30 eV. These starts can't rule out a still lower state. Each run that read the density was on the DFT code, and its time includes a repeat of the run that saved it.", "By their coarse meshes of k-points, the list's energies can be several meV off.", "The lowest orders that were compared lie within 1 meV per magnetic atom of each other, so in this method the crystal would order only below about 10 K, if at all, unless other pairs of spins couple more strongly.", "The magnetic order is undecided, since the lowest states are too close to rank with confidence. One of them has opposed spins and no net moment, and the values are for another.", "This is the lowest state found from 17 collinear starts. The list's distances and energies, per Pu, are from rougher runs with fewer k-points, on the structure relaxed from parallel spins. With the two compared states relaxed and with the full k-points, none of them lies lower. Some spins of a parallel start turned over by themselves, so there is no relaxed parallel state to compare with. The list leaves out further states, from +0.7 up."]}}